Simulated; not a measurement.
{"formula": "La4NiSn2", "space_group": "P2_1/m", "property": "orbital make-up of the electronic states", "method": {"name": "r²SCAN, with Löwdin's projections of the states", "program": "our DFT code", "known_error": "In our tests on 61 crystals, our DFT code and VASP agreed within 0.05 eV on a centre and 1 point on a share nine times in ten, but another choice of orbitals often changes a share by 10 to 60% of itself, and typically moves a centre by 0.1 eV, or by 0.3 for an early metal's d and 0.7 for a metal's p."}, "notes": ["Our DFT code projects the states on free atoms' orbitals, made orthogonal by Löwdin's method, and our own script averages over energy, so counts and shares are approximate.", "A shell's centre is the mean energy of the middle 80% of its filled states, over all its element's atoms, and its marks are the means around their 10% and 90% points. Its count includes its share of the bonds, so a formally empty shell has one too.", "Energies are from the Fermi level, and states are counted down to −12 eV, or −17 for La 5d, Sn 5s and Sn 5p. A shell may have gaps between its marks, so its centre is a mean and needn't be a level. Weight in a distant band can pull a mark far out, and the centre too.", "Densities of states are of both spins, and are converged to about 5%, except beside narrow peaks and in dips. Those at the Fermi level are averaged over about 0.1 eV, so beside a steep edge they take in its tail.", "The rest of the states lies in shells that aren't named, such as most elements' outer s, or in no orbital, as between the atoms. Most metals' empty p shells aren't projected on, so their neighbours' counts and shares take in part of that weight.", "The d shell of La is wide enough to take in part of the neighbours' states, so its weight in the filled states and at the Fermi level can be too high.", "The f shell of La is empty in the free atom, so its count is mixed in from other states, and its weight in the filled states and at the Fermi level depends much on the projection.", "These states are calculated without spin–orbit coupling, which would split Sn 5p."], "structure": {"cell": {"a": 6.649, "b": 7.085, "c": 9.697, "beta": 105.86}, "sites": [["La", "2e", 0.1965, 0.25, 0.1003], ["La", "2e", 0.7108, 0.25, 0.5988], ["La", "4f", 0.2744, 0.0029, 0.7534], ["Ni", "2e", 0.4692, 0.25, 0.3453], ["Sn", "2e", 0.1471, 0.25, 0.4432], ["Sn", "2e", 0.6859, 0.25, 0.9426]], "relaxed_in": "r²SCAN", "starting_structure": "a calculated one from the Alexandria database"}, "values": {"filled_shells": {"La 5d": {"electrons_per_atom": 2.1, "centre_eV": -1.74, "lower_mark_eV": -4.5, "upper_mark_eV": -0.3}, "La 4f": {"electrons_per_atom": 0.2, "centre_eV": -1.47, "lower_mark_eV": -3.1, "upper_mark_eV": -0.2}, "Ni 3d": {"electrons_per_atom": 8.8, "centre_eV": -2.59, "lower_mark_eV": -3.1, "upper_mark_eV": -1.8}, "Sn 5s": {"electrons_per_atom": 1.4, "centre_eV": -7.12, "lower_mark_eV": -7.5, "upper_mark_eV": -5.8}, "Sn 5p": {"electrons_per_atom": 3.0, "centre_eV": -1.72, "lower_mark_eV": -3.1, "upper_mark_eV": -0.7}}, "states_at_the_fermi_level_per_eV_per_atom": 0.6, "mean_states_per_eV_per_atom_in_ranges_from_the_fermi_level": {"−1.5 to 0 eV": 0.8, "−0.3 to 0 eV": 0.65, "0 to 0.3 eV": 0.79, "0 to 1.5 eV": 1.13}, "shares_at_the_fermi_level_percent": {"La 5d": 68, "Sn 5p": 10, "La 4f": 7, "Ni 3d": 4, "Sn 5s": 1, "the rest": 10}, "states_at_the_fermi_level_per_eV_per_atom_of_its_element": {"La 5d": 0.71, "La 4f": 0.07, "Ni 3d": 0.18, "Sn 5s": 0.015, "Sn 5p": 0.22}}, "ground_state": {"method": "r²SCAN", "program": "our DFT code", "energy_above_hull_meV_per_atom": 71, "magnetic_order": "none"}, "notes_on_the_results": {"notes": ["Within 1.5 eV of the Fermi level the density of states, per eV and atom and averaged over about 0.1 eV, is highest (1.60) at the upper end of that range. Within 1.5 eV of the Fermi level it is lowest (0.32) at −0.50 eV."]}, "run_times": {"this_property": ["Our DFT code, r²SCAN single point with density of states (14 atoms, 120 k-points, 770-point k-mesh for the density of states): 84 s on 16 vCPUs (AMD EPYC)."]}}